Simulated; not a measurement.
{"formula": "Sn2TeSe", "space_group": "R3m", "property": "electric field gradients and quadrupole couplings", "method": {"name": "r²SCAN+rVV10", "program": "dft", "known_error": "In our tests on 74 crystals, 83 quadrupole couplings of various elements lay typically 10% from the measured ones, and within 25% four times in five, though small ones can be far off."}, "notes": ["The gradients are for atoms at rest. Vzz is the tensor's principal value of largest size. A site's number counts its element's sites in the structure's order.", "Spin–orbit coupling is left out, which can move the gradients at and beside Sn and Te. In our tests it moved some heavy elements' by next to nothing, and Bi's in Bi₂Se₃ by over half."], "caution": "Some of these results are doubtful; see the notes after them.", "structure": {"cell": {"a": 4.202, "c": 24.507}, "sites": [["Sn", "3a", 0, 0, 0], ["Sn", "3a", 0, 0, 0.1809], ["Te", "3a", 0, 0, 0.4027], ["Se", "3a", 0, 0, 0.5747]], "relaxed_in": "r²SCAN+rVV10", "starting_structure": "a calculated one from the Alexandria database"}, "values": {"sites": {"Sn1": {"Vzz_1e21_V_per_m2": -5.05, "asymmetry": 0.0}, "Sn2": {"Vzz_1e21_V_per_m2": -5.35, "asymmetry": 0.0}, "Te": {"Vzz_1e21_V_per_m2": 4.44, "asymmetry": 0.0}, "Se": {"Vzz_1e21_V_per_m2": -6.27, "asymmetry": 0.0, "Vzz_axis": "along c"}}}, "ground_state": {"method": "r²SCAN+rVV10", "program": "dft", "energy_above_hull_meV_per_atom": 86, "magnetic_order": "none"}, "notes_on_the_results": {"notes": ["By Löwdin's projections, Se's p orbital along the axis of Vzz holds 1.53 electrons, and the two across it 1.46 each on average. These counts move charge from anions to cations, so they compare only between sites with like neighbours, and to about 0.03 electron. In our tests an imbalance of under 0.2 electron followed the gradient poorly.", "At Sn1, Sn2 and Te, a coarser mesh of k-points may change the gradient by up to a quarter, or by 0.04 × 10²¹ V/m² where it is small.", "The remaining notes are on the crystal's structure and ground state.", "Another structure of this formula, one from Alexandria in space group R-3m, lies 54 meV per atom below the crystal.", "The ground state's bands, in r²SCAN+rVV10, touch or overlap only slightly, and that functional can close a real gap."]}, "run_times": {"this_property": ["r²SCAN+rVV10 single point with electric field gradients, 2 runs (4 atoms): 12 s (3,200 k-points) and 28 s (10,584 k-points) on 16 vCPUs (AMD EPYC).", "r²SCAN+rVV10 single point (4 atoms, 2,048 k-points): 47 s on 4 vCPUs (AMD EPYC).", "Together these used 14 vCPU-minutes."]}}